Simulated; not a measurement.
{"formula": "Sc4Ti2Sn3C3", "space_group": "C2/c", "property": "electric field gradients and quadrupole couplings", "method": {"name": "r²SCAN", "program": "dft", "known_error": "In our tests on 74 crystals, 83 quadrupole couplings of various elements lay typically 10% from the measured ones, and within 25% four times in five, though small ones can be far off."}, "notes": ["The gradients are for atoms at rest. Vzz is the tensor's principal value of largest size. A coupling is the size of eQVzz/h, for the isotope's tabulated quadrupole moment Q (Stone, IAEA, INDC(NDS)-0833, 2021). A site's number counts its element's sites in the structure's order.", "Spin–orbit coupling is left out, which can move the gradients at and beside Sn. In our tests it moved some heavy elements' by next to nothing, and Bi's in Bi₂Se₃ by over half.", "The remaining notes are on the crystal's structure and ground state.", "r²SCAN puts grey tin, the reference for Sn, about 0.1 eV per atom too far below white tin, the metal (against the real difference in Mehl et al., arXiv:2010.07168). So a metal's formation energy can be about 0.1 eV too high for each Sn atom, as our fit to measured intermetallics also finds, with a wide scatter. That changes its energy above the hull only where elemental Sn is a competing phase."], "caution": "Some of these results are doubtful; see the notes after them.", "values": {"sites": {"Sc1": {"Vzz_1e21_V_per_m2": 1.32, "asymmetry": 0.38, "Vzz_axis": "at 74° to its shortest bond (to C)", "isotope": "45Sc", "quadrupole_coupling_size_MHz": 7.01, "highest_NQR_line_MHz": 1.48}, "Sc2": {"Vzz_1e21_V_per_m2": 1.34, "asymmetry": 0.36, "Vzz_axis": "at 74° to its shortest bond (to C)", "isotope": "45Sc", "quadrupole_coupling_size_MHz": 7.12, "highest_NQR_line_MHz": 1.51}, "Ti": {"Vzz_1e21_V_per_m2": 3.2, "asymmetry": 0.34, "isotope": "49Ti", "quadrupole_coupling_size_MHz": 19.1, "highest_NQR_line_MHz": 4.05}, "Sn1": {"Vzz_1e21_V_per_m2": -32.6, "asymmetry": 0.01}, "Sn2": {"Vzz_1e21_V_per_m2": -32.9, "asymmetry": 0.01}, "C1": {"Vzz_1e21_V_per_m2": -0.39, "asymmetry": 0.96}, "C2": {"Vzz_1e21_V_per_m2": 0.5, "asymmetry": 0.32}}}, "structure": {"cell": {"a": 9.904, "b": 5.717, "c": 14.752, "beta": 103.02}, "sites": [["Sc", "8f", 0.1122, 0.078, 0.0855], ["Sc", "8f", 0.2186, 0.0859, 0.4145], ["Ti", "8f", 0.0608, 0.4141, 0.9254], ["Sn", "4e", 0, 0.897, 0.25], ["Sn", "8f", 0.1567, 0.4264, 0.2489], ["C", "4c", 0.25, 0.25, 0], ["C", "8f", 0.0773, 0.2679, 0.5]], "relaxed_in": "r²SCAN", "starting_structure": "a calculated one from the Open Quantum Materials Database"}, "ground_state": {"method": "r²SCAN", "program": "dft", "energy_above_hull_meV_per_atom": 29, "magnetic_order": "none"}, "notes_on_the_results": {"notes": ["At Ti, Sn1, Sn2, C1 and C2, a coarser mesh of k-points may change the gradient by up to a quarter, or by 0.04 × 10²¹ V/m² where it is small.", "Where the asymmetry is near 1, Vzz's sign and axis say little."]}, "run_times": {"this_property": ["r²SCAN single point with electric field gradients, 2 runs (24 atoms): 18 s (243 k-points) and 26 s (484 k-points) on 16 vCPUs (AMD EPYC)."]}}